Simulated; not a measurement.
{"formula": "K3Mg2NiF9", "space_group": "P-3m1", "property": "altermagnetism and spin splitting", "method": {"name": "r²SCAN+U (U = 2.4 eV on Ni)", "program": "dft", "known_error": "Its classing of a given order agreed with a second analysis for all 137 antiferromagnets in our tests, so it is as sure as the calculated order and structure."}, "notes": ["These values belong to the calculated collinear order, which may well not be the real one, and another order would have others.", "The remaining notes are on the crystal's structure and ground state.", "In our tests on five chlorides and bromides, the gap in r²SCAN with a U was up to 1.5 eV too narrow. We have tested no fluoride, whose gap may be several eV too narrow.", "r²SCAN+U can choose the wrong magnetic order, or give one to a crystal that really has none."], "caution": "The crystal's structure or ground state is in some doubt; see the notes after the results.", "values": {"is_altermagnet": false, "largest_spin_moment_within_a_sphere_μB": 1.76}, "structure": {"cell": {"a": 5.643, "c": 6.913}, "sites": [["K", "1a", 0, 0, 0], ["K", "2d", "1/3", "2/3", 0.3365], ["Mg", "2d", "1/3", "2/3", 0.8361], ["Ni", "1b", 0, 0, 0.5], ["F", "3e", 0.5, 0, 0], ["F", "6i", 0.1679, 0.8321, 0.6685]], "relaxed_in": "r²SCAN+U (U = 2.4 eV on Ni)", "starting_structure": "a calculated one from the Alexandria database"}, "ground_state": {"method": "r²SCAN+U", "program": "dft", "energy_above_hull_meV_per_atom": 2, "magnetic_order": "antiferromagnetic", "kind_of_order_is_decided_in_this_method": false}, "notes_on_the_results": {"notes": ["In the calculated order, spins are opposed in 2/3 of the Ni–Ni pairs at 5.64 Å and in all at 6.91 Å. The real crystal's pattern can be another.", "It isn't an altermagnet, since a translation takes one spin's atoms to the other's, which makes the two spins' bands the same at every k-point. None of the orders that were searched is one.", "The remaining notes are on the crystal's structure and ground state.", "The magnetic order is undecided, since the lowest states are too close to rank with confidence.", "The gap depends on the order: in r²SCAN+U and on the same k-points, another state, with a net moment of 2.0 μB per formula unit, has a gap that is 0.06 eV narrower."]}}